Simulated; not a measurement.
{"formula": "ZrCo2GaAl4", "space_group": "I4/mmm", "property": "magnetic moments under pressure", "method": {"name": "r²SCAN, from cells of slightly less and more volume with the shape and atoms relaxed, at 0 K", "program": "dft", "known_error": "In our tests of r²SCAN on three strongly magnetic metals, the net moment's fall with pressure was within 12% of the measured one in two of them, but three times too small in YFe₂, and in 29 crystals whose d ln m/d ln V was 1 or more, another meta-GGA found no magnetic order in half, and typically differed by a factor of two in the rest."}, "notes": ["The remaining notes are on the crystal's structure and ground state.", "r²SCAN puts the magnetic metals Cr, Fe and Co too low in energy beside many of their compounds, so one that has been made can seem unstable, most of all where that element is among its competing phases."], "caution": "The crystal's structure or ground state is in some doubt; see the notes after the results.", "structure": {"cell": {"a": 3.942, "c": 14.732}, "sites": [["Zr", "2a", 0, 0, 0], ["Co", "4e", 0, 0, 0.2407], ["Ga", "2b", 0, 0, 0.5], ["Al", "8g", 0, 0.5, 0.1515]], "relaxed_in": "r²SCAN", "starting_structure": "a calculated one, made by putting other elements into a structure from the Materials Project or the Crystallography Open Database and relaxing it with the learned potential PET-OMat"}, "values": {"log_moment_slope_with_log_volume": 5.91, "hydrostatic_bulk_modulus_GPa": 133}, "ground_state": {"method": "r²SCAN", "program": "dft", "energy_above_hull_meV_per_atom": 8, "magnetic_order": "ferromagnetic", "kind_of_order_is_decided_in_this_method": false}, "notes_on_the_results": {"notes": ["With 2% less and more volume (steps of 0.02 in ln V), and the shape and atoms relaxed, in the same magnetic order, the pressure changes by +2.77 and −2.54 GPa, which is a bulk modulus of 133 GPa. Each 1% of volume changes a by 0.31% and c by 0.38%.", "The integral of the spin density's size, which is 0.09 μB per atom, changes by −11.60% when squeezed and by +12.06% when stretched, so d ln m/d ln V is 5.91. The net moment changes by −0.043 and +0.044 μB per formula unit.", "The remaining notes are on the crystal's structure and ground state.", "The magnetic order is undecided, since the lowest states are too close to rank with confidence. DFT often gives a metal weak moments that the real one lacks, so this one's may not be real."]}, "run_times": {"this_property": ["r²SCAN relaxation in a fixed cell, 7 runs (8 atoms, 800 k-points, spin-polarised): from 9 s (1 step) to 19 s (4 steps) on 16 vCPUs (AMD EPYC), summing to 93 s."]}}